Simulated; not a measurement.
{"formula": "V2RuN", "space_group": "P6_3/mmc", "property": "relaxed structure and formation energy", "method": {"name": "r²SCAN", "program": "dft", "known_error": "On compounds other than oxides and halides in our tests, it missed measured formation enthalpies by 0.06 eV per atom and volumes by 1.6% on average. Its competing phases and elements may have used any of our builds. Put on one zero, their energies agreed within 0.13 meV per atom in nine of ten, but about one magnetic run in fifty ended in another state."}, "notes": ["A learned potential took the relaxation's first steps, and DFT finished it. No distortion of lower symmetry was looked for, except any that an order of spins or orbitals brings, so the crystal may be unstable against one.", "The hull is built from a list of measured and predicted phases of these elements, in the same method. Most of those were relaxed by a learned potential and then loosely by DFT, which in a few left the potential's cell as it was.", "In our tests the cohesive energies of 22 transition metals missed by 0.4 eV per atom on average, and a compound carries its elements' errors in proportion.", "The states at the Fermi level are averaged over about 0.1 eV.", "The formation energy is relative to bcc V, hcp Ru and N₂ molecules.", "Our list of phases has no other structure of this formula, so none was compared."], "values": {"formation_energy_eV_per_atom": -0.803, "energy_above_hull_meV_per_atom": 48, "cohesive_energy_eV_per_atom": 5.91, "band_gap_eV": 0.0, "states_at_fermi_level_per_eV_per_atom": 0.57, "unenhanced_sommerfeld_coefficient_mJ_per_K2_per_mol_of_atoms": 1.33, "density_g_per_cm3": 8.1, "volume_Å3_per_atom": 11.12, "magnetic_order": "none", "dimensions_of_bonding": 3, "is_polar": false, "nearest_neighbours_Å": {"V–N": 1.98, "V–Ru": 2.65}, "neighbours": {"V": "3 N at 1.98 Å, 3 Ru at 2.65 Å and 9 V (3 at 2.77 and 6 at 2.83 Å)", "Ru": "6 V at 2.65 Å and 6 Ru at 2.83 Å [anticuboctahedron]", "N": "6 V at 1.98 Å [NV₆ octahedron]"}, "lowest_mixture_of_other_formulas": [{"formula": "V3Ru5", "space_group": "Pbam", "share_of_atoms": 0.4, "formation_energy_eV_per_atom": -0.29, "structure_is_by_analogy": true}, {"formula": "VN", "space_group": "P-6m2", "share_of_atoms": 0.3, "formation_energy_eV_per_atom": -1.355, "structure_is_from": "the Materials Project"}, {"formula": "V2N", "space_group": "P-31m", "share_of_atoms": 0.3, "formation_energy_eV_per_atom": -1.094, "structure_is_from": "the Materials Project"}], "energy_above_that_mixture_meV_per_atom": 48}, "structure": {"cell": {"a": 2.829, "c": 12.829}, "sites": [["V", "4f", "1/3", "2/3", 0.5874], ["Ru", "2c", "1/3", "2/3", 0.25], ["N", "2a", 0, 0, 0]], "relaxed_in": "r²SCAN", "before_relaxation": {"source": "a calculated one, made by putting other elements into a structure from the Materials Project or the Crystallography Open Database and relaxing it with the learned potential PET-OMat", "space_group": "P6_3/mmc", "cell": {"a": 2.854, "c": 12.856}, "sites": [["V", "4f", "1/3", "2/3", 0.5873], ["Ru", "2c", "1/3", "2/3", 0.25], ["N", "2a", 0, 0, 0]]}}, "notes_on_the_results": {"notes": ["Through its 3 N, V shares edges with 3 V, and corners with 9 V (V–N–V 91 to 180°). That count leaves out Ru.", "No lower state came from starting with parallel or opposed spins."]}, "run_times": {"relaxation_and_ground_state": ["r²SCAN single point, 11 runs: from 4 s (8 atoms, 588 k-points, light settings) to 81 s (16 atoms, 294 k-points, spin-polarised, light settings) on 4 vCPUs (Intel Xeon), summing to 3.0 min.", "r²SCAN single point (16 atoms, 294 k-points, spin-polarised, light settings): 15 s on 16 vCPUs (AMD EPYC).", "r²SCAN relaxation (8 atoms, 507 k-points, 6 steps): 20 s on 4 vCPUs (Intel Xeon Platinum 8124M).", "r²SCAN relaxation (8 atoms, 1,156 k-points, 4 steps): 14 s on 16 vCPUs (AMD EPYC).", "r²SCAN single point with band energies (8 atoms, 588 k-points, bands at 192 k-points): 8 s on 4 vCPUs (Intel Xeon 6975P-C).", "Together these used 21 vCPU-minutes."]}}